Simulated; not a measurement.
{"formula": "Li2BaSnSe4", "space_group": "I-42m", "property": "band gap", "method": {"name": "HSE06, without phonons or spin–orbit coupling, but for the values that name the coupling", "program": "dft", "known_error": "In our tests on 150 semiconductors to which it gave 1 to 4 eV, HSE06 missed the measured gap by 0.3 eV on average, and was up to about 1 eV too narrow in ionic ones."}, "notes": ["The change that spin–orbit coupling makes to the gap is from HSE06 made self-consistent with it.", "Coordinates of k are in the reciprocal axes of the conventional cell."], "values": {"band_gap_eV": 2.6, "gap_type": "direct", "valence_top_at": "zone-boundary point k = (0, 0, 1)", "conduction_bottom_at": "zone-boundary point k = (0, 0, 1)", "least_direct_gap_eV": 2.6, "band_gap_with_spin_orbit_eV": 2.6, "least_direct_gap_with_spin_orbit_eV": 2.6}, "measured": ["Measured: band gap 2.18 eV (powder).", "Measured: band gap 2.18 eV (tetragonal)."], "structure": {"cell": {"a": 7.114, "c": 8.46}, "sites": [["Li", "4d", 0, 0.5, 0.25], ["Ba", "2a", 0, 0, 0], ["Sn", "2b", 0, 0, 0.5], ["Se", "8i", 0.2048, 0.2048, 0.3269]], "relaxed_in": "r²SCAN+rVV10", "starting_structure": "a calculated one, made by putting other elements into a structure from the Materials Project or the Crystallography Open Database and relaxing it with the learned potential PET-OMat"}, "ground_state": {"method": "r²SCAN+rVV10", "program": "dft", "energy_above_hull_meV_per_atom": 0, "band_gap_eV": 2.06, "band_gap_with_spin_orbit_eV": 2.05, "magnetic_order": "none"}, "run_times": {"this_property": ["HSE06 single point with band energies (8 atoms, 75 k-points, bands at 1 k-point): 16 s on 16 vCPUs (AMD EPYC).", "HSE06 single point (8 atoms, 16 k-points): 9 s on 16 vCPUs (Intel Xeon).", "HSE06+SOC single point (8 atoms, 16 k-points): 64 s on 16 vCPUs (Intel Xeon).", "Together these used 24 vCPU-minutes."]}}